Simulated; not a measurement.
{"formula": "Ta3Nb6Rh", "space_group": "P2_1/m", "property": "Bader charges", "method": {"name": "r²SCAN, with Bader's analysis of the density", "program": "our DFT code", "known_error": "In our tests on over 100 crystals, our DFT code's and VASP's mean charges of an element differed by 0.01 e in the median, and by about 0.3 e at most, in perchlorates, where our DFT code's match a calculation with all the electrons."}, "notes": ["Sites are numbered by element in the order of the structure's list, and are given only where an element's atoms differ by 0.05 e or more.", "A Bader charge is not an oxidation state: in a salt it's usually smaller, and in an alloy it also counts how the atoms share the space.", "Our own script averages the atoms' charges, and gives any maximum of the density on a bond between two like atoms of a non-metal or metalloid to those atoms.", "Electrons between the atoms, as in an electride, count as an atom's unless the density has a maximum there.", "The values leave out spin–orbit coupling."], "structure": {"cell": {"a": 8.043, "b": 4.655, "c": 9.736, "beta": 105.72}, "sites": [["Ta", "2e", 0.0502, 0.25, 0.4005], ["Ta", "2e", 0.2498, 0.25, 0.0045], ["Ta", "2e", 0.8508, 0.25, 0.7993], ["Nb", "2e", 0.1514, 0.25, 0.6959], ["Nb", "2e", 0.3542, 0.25, 0.3072], ["Nb", "2e", 0.55, 0.25, 0.8979], ["Nb", "2e", 0.6475, 0.25, 0.1991], ["Nb", "2e", 0.7439, 0.25, 0.4996], ["Nb", "2e", 0.9509, 0.25, 0.1036], ["Rh", "2e", 0.451, 0.25, 0.6009]], "relaxed_in": "r²SCAN", "starting_structure": "a calculated one from the Alexandria database"}, "values": {"mean_charges_e": {"Ta": -0.07, "Nb": 0.26, "Rh": -1.38}, "charges_of_unlike_sites_e": {"Nb1": 0.24, "Nb2": 0.46, "Nb3": 0.22, "Nb4": 0.09, "Nb5": 0.45, "Nb6": 0.12}, "mean_basin_volumes_Å3": {"Ta": 18.4, "Nb": 16.7, "Rh": 20.3}}, "ground_state": {"method": "r²SCAN", "program": "our DFT code", "energy_above_hull_meV_per_atom": 37, "magnetic_order": "none"}, "run_times": {"this_property": ["Our DFT code, r²SCAN single point with Bader charges (20 atoms, 270 k-points): 70 s on 16 vCPUs (Intel Xeon)."]}}